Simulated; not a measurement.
{"formula": "CaRhF6", "space_group": "P312", "property": "magnetocrystalline anisotropy and orbital moments", "method": {"name": "r²SCAN with spin–orbit coupling", "program": "dft", "known_error": "Our tests hardly cover such a crystal, and so don't give its error."}, "notes": ["In the calculated order, spins are opposed in all of the Rh–Rh pairs at 4.98 Å and in none at 5.15 Å. The real crystal's pattern can be another.", "With 4d and 5d ions we have set three insulators against measurements, whose sizes are uncertain by a factor of two or three. For SrRu₂O₆ and NaOsO₃ r²SCAN gave the measured easy axis, but a smaller size, by up to about five times, or fifteen with canting left out. For (NH₄)₂ReF₆, with rubidium standing in for its ammonium, it gave about twice the size that a powder's susceptibility suggests, and the other sign.", "The finest k-mesh has 256 points, with a smearing of 0.05 eV.", "The anisotropy is for 0 K, and includes the dipolar energy.", "The remaining notes are on the crystal's structure and ground state.", "r²SCAN can choose the wrong magnetic order, or give one to a crystal that really has none."], "caution": "Some of these results are doubtful; see the notes after them.", "values": {"anisotropy_constant_MJ_per_m3": -7.61, "anisotropy_energy_meV_per_magnetic_atom": -5.4, "easy_plane_at_right_angles_to": "c", "direction_is_clear_of_the_known_error": null}, "structure": {"cell": {"a": 5.153, "c": 4.983}, "sites": [["Ca", "1a", 0, 0, 0], ["Rh", "1d", "1/3", "2/3", 0.5], ["F", "6l", 0.0335, 0.3677, 0.2725]], "relaxed_in": "r²SCAN", "starting_structure": "a calculated one from the Alexandria database"}, "ground_state": {"method": "r²SCAN", "program": "dft", "energy_above_hull_meV_per_atom": 0, "magnetic_order": "antiferromagnetic"}, "notes_on_the_results": {"notes": ["These values may be far off, even in sign, since it is an insulator whose Rh has 3 of one spin's d orbitals, and 2 of the other's, over 80% full.", "The anisotropy is from self-consistent runs with spin–orbit coupling, since second variation fails for it. In r²SCAN, without the coupling, the spin moments within atomic spheres are Rh ±0.58, F ±0.04 μB. Without spin–orbit coupling, and on a rough k-mesh, the gap is about 0.5 eV. With the coupling, the narrowest in the self-consistent runs is 0.42 eV.", "The spins come out lying in the plane at right angles to c. Along c they cost 5.44 meV per magnetic atom more, so K = −7.61 MJ/m³.", "No orbital moments are given, since they come from second variation, which fails for this crystal.", "The remaining notes are on the crystal's structure and ground state.", "Without a U, the gap in r²SCAN of a compound with moments on an open d shell can be several times too narrow.", "The ground state leaves out spin–orbit coupling, which is strong on Rh, and can change or remove the moments, and with them the order and any gap."]}, "run_times": {"this_property": ["r²SCAN single point with force-theorem magnetic anisotropy, stopped by an error (16 atoms, 75 k-points, spin-polarised): 37 s on 16 vCPUs (AMD EPYC).", "r²SCAN single point (16 atoms, 75 k-points, spin-polarised): 47 s on 4 vCPUs (AMD EPYC).", "pymatgen, Ewald sums of magnetic dipoles: 1 s on 4 vCPUs (Intel Xeon).", "r²SCAN+SOC single point, 4 runs (16 atoms): from 35 s (75 k-points) to 2.8 min (256 k-points) on 16 vCPUs (AMD EPYC), summing to 5.7 min.", "Together these used 1.7 vCPU-hours."]}}